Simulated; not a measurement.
{"material": "amorphous SiO₂/largely crystalline HfO₂ with an oxide layer of 50% Ac and 50% P", "family": "dipole layers between amorphous silica and largely crystalline hafnia", "design": {"dopant": "P", "codopant": "Ac", "share": 50}, "added_cations_1e14_per_cm2": {"Ac": 3.63, "P": 3.63}, "method": "Learned potentials made this structure. NEP89 quenched the two films, and PET-MAD relaxed them, and then, with every mass set to 25 u, melted the middle of the stack at 5000 K, held it at 3200 K for 4.5 ps, cooled it to 1400 K in 9 ps and then to 100 K, and relaxed it. r²SCAN at 500 eV (PAW, Γ point, dipole correction) then relaxed it for up to 12 steps, towards 0.12 eV/Å. Atoms tagged 0 stayed where the potentials put them, and those tagged 2 moved as one body. The undoped stacks' and crystalline oxides' values were calculated beforehand in the DFT code, with the same PAW files. A threshold shift is the vacuum step of a blank, which is the same stack with a layer of HfO₂, less this stack's. In trials with P alone, no chain of bonds joined the silica to the hafnia in 3 of 16 cells. The shift of such a cell is that of two separate faces with the oxide between them, and not of a bonded gate stack.", "check_against_measurements": "This method missed its check: for six elements, differences between mean shifts were 0.32 V off, where 0.25 was allowed and predicting no change gives 0.44. That supports a large change's direction, and not its size. The other quantities are unchecked. No measured shift was compared for Ac. No measured shift was compared for P.", "limits": "There is no silicon channel, gate metal or fixed charge, and the layer was put at the interface by hand. The potentials have no explicit long-range electrostatics. PET-MAD's energies favour large dipoles more than r²SCAN's do, so it probably exaggerates differences between layers. The slab's free faces can set its gap. The melt's height is fixed by an assumed volume for each oxide, which the added thickness mostly repeats.", "note": "This is one small glass. Its step scatters from glass to glass by 0.6 to 1.2 V, depending on the layer, so only the mean of many is a prediction. A state's shares are as the DFT code divides it among the atoms, and another division would give other shares.", "zero_of_the_shifts": "The blank only adds HfO₂ to HfO₂, which should shift nothing, yet its vacuum step lies 0.26 ± 0.05 V from that of the stack with no layer, for an unknown cause. So the zero of these shifts is unsure by about that much, and those from the blank were mostly more negative than the measured ones.", "threshold_shift_of_all_cells_V": {"mean": -0.328, "standard_error": 0.091, "cells": 127, "mean_from_the_stack_with_no_layer": -0.067}, "r2SCAN": {"vacuum_step_hafnia_less_silica_eV": -1.088, "slab_gap_eV": 4.131, "highest_filled_state_shares": {"O": 0.94, "Si": 0.0, "Hf": 0.01, "Ac": 0.02, "P": 0.01}, "lowest_empty_state_shares": {"O": 0.39, "Si": 0.0, "Hf": 0.6, "Ac": 0.0, "P": 0.0}, "threshold_shift_V": 0.081, "largest_force_left_eV_per_angstrom": 0.088, "dopants": {"Ac": {"effective_coordination_number": 5.49, "oxygen_bond_angstrom": 2.518, "share_of_its_oxygens_on_Si": 0.32, "share_of_its_oxygens_on_Hf": 0.27}, "P": {"effective_coordination_number": 3.89, "oxygen_bond_angstrom": 1.54, "share_of_its_oxygens_on_Si": 0.06, "share_of_its_oxygens_on_Hf": 0.44}}, "Si_O_Si_bridges": 46, "oxygens_on_one_Si": 4, "O_O_bonds": 0}, "structure_from_the_learned_potentials": {"cell_angstrom": [10.5, 10.5, 30.0], "elements": "O Si O Si O O O O O O Si O Si O O O O Si O Si O O O Si O O Si O O O O Si Si Si O O Si O Si O O O O O O O Si Si Si O Si O Si Si O Si O O O O Si O Si Si O O O O O O Si O O Hf O O Hf Hf Hf Hf O Hf O O Hf O Hf Hf Hf Hf O Hf O O O Hf O O Hf Hf O O O O O O O O O O O Hf Hf O O O O O Hf O Hf Hf O Hf Hf O O O Hf O O O O O O O Hf O O O O O O O Ac O O P O Ac O O O O Ac O P O Ac P O O O O P O O O", "tags": "011100111010010010100100011001100000111000110001110100000111101111111011211212222112122221111221122112222122121211212221211211122221121111121211111111111111111111111111", "positions_angstrom": [[3.092, 1.121, 7.509], [1.39, 8.536, 11.999], [5.309, 5.977, 9.734], [6.115, 9.234, 10.776], [2.183, 6.984, 5.718], [3.866, 6.94, 7.758], [1.566, 2.274, 9.47], [1.575, 7.848, 10.556], [3.289, 1.37, 11.142], [9.058, 6.115, 8.427], [3.248, 10.326, 10.682], [5.565, 9.463, 7.35], [1.804, 0.98, 8.474], [0.084, 5.859, 10.392], [3.583, 2.873, 5.695], [0.832, 9.074, 6.356], [8.803, 4.054, 10.239], [8.568, 6.41, 6.916], [2.177, 10.229, 9.456], [7.041, 9.083, 7.912], [3.903, 4.361, 7.992], [1.554, 7.75, 13.377], [1.005, 6.893, 8.029], [4.42, 4.039, 6.478], [9.868, 6.897, 6.027], [5.876, 7.783, 11.552], [7.702, 1.126, 11.818], [9.535, 0.22, 5.348], [8.294, 2.97, 7.977], [0.746, 1.513, 11.869], [4.688, 9.758, 10.261], [8.001, 0.454, 5.881], [0.483, 0.132, 6.083], [3.167, 1.306, 5.904], [6.786, 10.088, 5.143], [8.024, 4.979, 6.294], [6.015, 3.524, 11.717], [7.905, 6.501, 10.616], [9.072, 5.611, 9.935], [7.524, 7.674, 7.158], [7.779, 2.079, 5.702], [0.487, 0.898, 7.53], [7.06, 8.953, 9.507], [4.574, 3.306, 12.388], [7.997, 10.326, 7.41], [5.934, 3.531, 6.684], [3.774, 6.914, 6.114], [7.874, 2.912, 9.574], [1.916, 2.273, 11.069], [5.438, 9.854, 19.53], [7.532, 3.424, 6.626], [6.327, 5.102, 12.02], [3.947, 5.738, 8.865], [5.308, 9.598, 5.754], [4.627, 8.132, 5.402], [0.841, 7.464, 6.505], [4.285, 0.281, 5.336], [8.176, 1.475, 10.281], [6.734, 10.311, 11.791], [1.314, 8.059, 18.315], [10.487, 0.346, 12.685], [4.343, 5.45, 5.65], [1.292, 6.594, 9.609], [6.342, 6.307, 10.948], [6.328, 3.284, 10.089], [2.789, 9.467, 12.001], [2.141, 3.694, 11.805], [2.632, 5.702, 9.765], [0.079, 9.46, 11.835], [1.712, 0.873, 5.271], [3.278, 4.169, 12.879], [8.184, 3.41, 16.369], [3.742, 3.145, 22.85], [6.898, 8.383, 19.237], [5.598, 3.196, 19.41], [8.943, 8.392, 24.805], [9.379, 6.741, 20.826], [10.24, 3.141, 24.433], [2.328, 8.393, 23.332], [4.992, 3.141, 24.435], [6.463, 10.141, 23.043], [6.508, 1.26, 19.544], [5.521, 7.001, 19.81], [8.992, 6.64, 22.847], [9.326, 10.072, 20.745], [8.942, 1.394, 24.805], [10.239, 6.64, 24.433], [10.241, 10.14, 24.434], [7.576, 1.391, 23.329], [1.372, 4.702, 18.93], [3.015, 8.347, 21.113], [4.022, 3.171, 20.757], [2.506, 4.83, 21.158], [8.992, 10.14, 22.848], [3.694, 8.394, 24.808], [8.525, 5.081, 17.441], [1.364, 9.917, 16.684], [3.693, 4.898, 24.809], [2.327, 4.894, 23.333], [6.544, 5.027, 19.748], [5.006, 1.344, 20.957], [0.884, 4.891, 24.855], [3.693, 1.394, 24.808], [8.943, 4.893, 24.806], [1.214, 6.643, 23.044], [10.489, 5.533, 17.717], [8.993, 3.141, 22.847], [6.136, 8.39, 24.853], [10.346, 1.385, 20.964], [6.465, 3.141, 23.044], [0.13, 2.977, 19.0], [4.991, 10.14, 24.434], [1.316, 1.511, 19.606], [5.041, 4.912, 21.124], [6.135, 1.391, 24.856], [8.173, 3.818, 19.088], [1.214, 3.141, 23.046], [1.214, 10.143, 23.045], [7.578, 4.891, 23.33], [7.823, 8.408, 21.161], [2.326, 1.392, 23.334], [3.725, 6.454, 20.669], [10.402, 8.423, 20.771], [7.576, 8.392, 23.33], [3.816, 10.158, 20.719], [10.465, 5.067, 20.488], [2.539, 1.289, 21.198], [3.742, 10.142, 22.849], [4.99, 6.64, 24.433], [6.463, 6.641, 23.043], [3.743, 6.644, 22.849], [2.56, 10.286, 18.949], [6.495, 5.366, 17.745], [0.885, 8.392, 24.857], [7.812, 1.625, 21.046], [2.685, 2.992, 19.21], [9.274, 3.272, 20.665], [8.204, 6.651, 19.183], [7.936, 4.938, 21.278], [0.885, 1.39, 24.857], [3.226, 7.014, 15.701], [6.135, 4.89, 24.855], [3.103, 5.809, 18.814], [7.996, 10.182, 19.246], [9.666, 0.755, 15.906], [3.669, 5.705, 12.971], [6.48, 7.782, 14.857], [1.38, 9.537, 18.156], [0.675, 2.61, 15.415], [4.138, 7.796, 13.754], [8.929, 0.788, 12.781], [7.405, 1.399, 15.206], [2.795, 3.703, 14.432], [0.182, 10.381, 18.8], [0.819, 7.316, 15.752], [8.738, 8.929, 15.545], [6.945, 2.417, 16.229], [6.858, 1.64, 17.584], [4.378, 5.144, 16.688], [7.611, 7.935, 15.865], [8.397, 6.584, 16.038], [6.963, 8.315, 17.232], [2.118, 4.13, 16.785], [5.679, 3.187, 15.938], [1.49, 3.864, 15.374], [0.746, 5.088, 14.885], [6.978, 2.438, 12.424], [0.472, 0.066, 14.163]]}, "structure_after_r2SCAN": {"cell_angstrom": [10.5, 10.5, 30.0], "elements": "O Si O Si O O O O O O Si O Si O O O O Si O Si O O O Si O O Si O O O O Si Si Si O O Si O Si O O O O O O O Si Si Si O Si O Si Si O Si O O O O Si O Si Si O O O O O O Si O O Hf O O Hf Hf Hf Hf O Hf O O Hf O Hf Hf Hf Hf O Hf O O O Hf O O Hf Hf O O O O O O O O O O O Hf Hf O O O O O Hf O Hf Hf O Hf Hf O O O Hf O O O O O O O Hf O O O O O O O Ac O O P O Ac O O O O Ac O P O Ac P O O O O P O O O", "tags": "011100111010010010100100011001100000111000110001110100000111101111111011211212222112122221111221122112222122121211212221211211122221121111121211111111111111111111111111", "positions_angstrom": [[3.092, 1.121, 7.509], [1.338, 8.557, 11.904], [5.308, 5.973, 9.732], [6.115, 9.24, 10.78], [2.183, 6.984, 5.718], [3.866, 6.94, 7.758], [1.568, 2.293, 9.43], [1.596, 7.896, 10.46], [3.271, 1.391, 11.123], [9.058, 6.115, 8.427], [3.24, 10.347, 10.674], [5.565, 9.463, 7.35], [1.804, 0.98, 8.474], [0.074, 5.906, 10.409], [3.583, 2.873, 5.695], [0.832, 9.074, 6.356], [8.811, 4.073, 10.232], [8.568, 6.41, 6.916], [2.185, 10.235, 9.44], [7.041, 9.083, 7.912], [3.903, 4.361, 7.992], [1.439, 7.709, 13.236], [1.005, 6.893, 8.029], [4.42, 4.039, 6.478], [9.868, 6.897, 6.027], [5.861, 7.795, 11.542], [7.711, 1.14, 11.826], [9.535, 0.22, 5.348], [8.294, 2.97, 7.977], [0.721, 1.558, 11.815], [4.694, 9.795, 10.276], [8.001, 0.454, 5.881], [0.483, 0.132, 6.083], [3.167, 1.306, 5.904], [6.786, 10.088, 5.143], [8.024, 4.979, 6.294], [6.005, 3.527, 11.694], [7.89, 6.519, 10.61], [9.068, 5.634, 9.944], [7.524, 7.674, 7.158], [7.779, 2.079, 5.702], [0.487, 0.898, 7.53], [7.051, 8.961, 9.502], [4.548, 3.317, 12.323], [7.997, 10.326, 7.41], [5.934, 3.531, 6.684], [3.774, 6.914, 6.114], [7.888, 2.921, 9.578], [1.904, 2.302, 11.029], [5.339, 9.785, 19.36], [7.532, 3.424, 6.626], [6.342, 5.093, 12.008], [3.947, 5.738, 8.865], [5.308, 9.598, 5.754], [4.627, 8.132, 5.402], [0.841, 7.464, 6.505], [4.285, 0.281, 5.336], [8.2, 1.492, 10.292], [6.768, 10.31, 11.78], [1.151, 7.964, 18.215], [10.498, 0.349, 12.602], [4.343, 5.45, 5.65], [1.293, 6.596, 9.601], [6.329, 6.315, 10.961], [6.337, 3.282, 10.067], [2.74, 9.49, 11.971], [2.124, 3.739, 11.72], [2.626, 5.696, 9.754], [0.05, 9.511, 11.672], [1.712, 0.873, 5.271], [3.257, 4.199, 12.804], [8.064, 3.21, 16.153], [3.681, 3.093, 22.666], [6.804, 8.317, 19.057], [5.509, 3.146, 19.253], [8.882, 8.339, 24.621], [9.285, 6.681, 20.627], [10.179, 3.088, 24.249], [2.267, 8.341, 23.148], [4.931, 3.089, 24.25], [6.402, 10.089, 22.859], [6.404, 1.196, 19.37], [5.419, 6.944, 19.611], [8.931, 6.588, 22.663], [9.232, 10.029, 20.554], [8.881, 1.341, 24.621], [10.178, 6.588, 24.249], [10.18, 10.088, 24.25], [7.516, 1.339, 23.145], [1.253, 4.633, 18.689], [2.929, 8.295, 20.953], [3.928, 3.128, 20.564], [2.439, 4.771, 21.015], [8.931, 10.088, 22.664], [3.633, 8.342, 24.624], [8.389, 4.916, 17.196], [1.225, 9.814, 16.558], [3.632, 4.845, 24.625], [2.266, 4.842, 23.149], [6.453, 4.981, 19.562], [4.908, 1.289, 20.771], [0.823, 4.839, 24.671], [3.632, 1.342, 24.623], [8.882, 4.84, 24.622], [1.154, 6.591, 22.86], [10.325, 5.428, 17.518], [8.932, 3.089, 22.662], [6.075, 8.338, 24.669], [10.27, 1.335, 20.802], [6.404, 3.088, 22.86], [0.031, 2.904, 18.825], [4.93, 10.088, 24.25], [1.225, 1.443, 19.434], [4.951, 4.874, 20.937], [6.074, 1.338, 24.672], [8.076, 3.728, 18.9], [1.153, 3.089, 22.862], [1.153, 10.091, 22.861], [7.517, 4.839, 23.145], [7.73, 8.348, 20.983], [2.266, 1.34, 23.149], [3.627, 6.399, 20.467], [10.293, 8.372, 20.629], [7.516, 8.339, 23.146], [3.724, 10.098, 20.528], [10.379, 5.016, 20.296], [2.453, 1.233, 21.02], [3.681, 10.09, 22.665], [4.93, 6.588, 24.249], [6.402, 6.588, 22.858], [3.682, 6.592, 22.665], [2.436, 10.194, 18.796], [6.406, 5.265, 17.553], [0.824, 8.339, 24.673], [7.732, 1.556, 20.874], [2.583, 2.924, 19.036], [9.195, 3.22, 20.469], [8.091, 6.58, 19.015], [7.855, 4.878, 21.092], [0.824, 1.338, 24.673], [3.081, 6.986, 15.605], [6.074, 4.838, 24.671], [2.989, 5.727, 18.655], [7.887, 10.124, 19.073], [9.552, 0.706, 15.708], [3.679, 5.718, 12.919], [6.414, 7.722, 14.698], [1.241, 9.434, 18.022], [0.623, 2.527, 15.252], [4.046, 7.878, 13.744], [8.947, 0.822, 12.79], [7.192, 1.191, 15.038], [2.737, 3.682, 14.326], [0.056, 10.306, 18.664], [0.623, 7.26, 15.576], [8.696, 8.817, 15.378], [6.774, 2.26, 16.018], [6.666, 1.543, 17.404], [4.257, 5.067, 16.465], [7.55, 7.845, 15.694], [8.297, 6.473, 15.852], [6.925, 8.242, 17.064], [1.962, 4.111, 16.628], [5.553, 3.079, 15.698], [1.377, 3.816, 15.2], [0.604, 4.99, 14.664], [6.961, 2.442, 12.412], [0.511, -0.024, 14.043]]}, "run_times": ["melt and quench of 2 cells with the learned potential PET-MAD, 64 runs (168 atoms): 2,144 to 7,727 s each on 4 vCPUs (AMD EPYC, Intel Xeon).", "r²SCAN relaxation, 127 runs (168 atoms): 392 to 2,006 s each on 16 vCPUs (AMD EPYC, Intel Xeon).", "HSE06 single point, 4 runs (168 atoms): 931 to 1,715 s each on 16 vCPUs (AMD EPYC, Intel Xeon)."]}